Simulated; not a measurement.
{"property": "binding energies and charge levels of a defect pair", "host": "wurtzite ZnO", "formula": "ZnO", "space_group": "P6_3mc", "defect": "Si on a site of Zn next to a vacancy of O", "symbol": "Si_Zn–v_O", "method": "The defects' values and the gaps are calculated by DFT, and not measured. The main ones are the hybrid HSE06's, with PBE0's and r²SCAN's beside them where those were obtained. The program is the DFT code, a plane-wave PAW code, at 420 eV, with one mean-value k-point in each supercell. In every functional the cell is held at r²SCAN's lattice, and the host's sites and the distances between them are r²SCAN's. At each charge r²SCAN relaxed many starts in the small cell (sites, bonds made or broken, spins and random moves), and the best of those in the main cell. HSE06 then relaxed the best few at the charges that might be stable, with further starts where a carrier might settle on one atom. PBE0, whose gap is wider, relaxed HSE06's lowest states again. Charged cells have Kumagai and Oba's correction (Phys. Rev. B 89, 195205), by our own code, with the static permittivity. Band edges are the perfect crystal's in the same functional, a hybrid's from a coarse mesh plus r²SCAN's change to a fine one, and they aren't shifted to the measured gap. As a check of the size, r²SCAN's lowest structures were relaxed again in the large cell. There is no spin–orbit coupling, dispersion term or vibrational energy. Each run's spin is collinear and fixed. Open shells with no net spin were tried only on dangling bonds in a covalent crystal, or where some moments had turned over by themselves. Holes on separate anions were mostly tried only with parallel spins, so their net spin is undecided.", "known_error": "Against 60 measured levels of pairs, most of them in Si and none a deep one in an oxide, this method's HSE06 missed by 0.09 eV on average and by at most 0.42, so close levels or spins may be in the wrong order, and 14 of the 60 came out metastable or at or beyond a band's edge. Against 18 measured binding energies HSE06 missed by 0.21 eV on average and by at most 0.74, nearly always binding too strongly. Other functionals' values weren't checked against measurements. Levels in wide-gap oxides and nitrides are probably less sure, since they move with the share of exact exchange. The large cell moved about 95% of r²SCAN's levels and bindings by 0.09 eV or less, though it tends to move a layered host's further. Searching 61 defects again, with three times the random moves, found a lower state in HSE06 for 5 of them, by 0.2 to 0.5 eV, and at 7 of 183 stable charges.", "definitions": "The two parts are nearest neighbours of their kinds of site, and an interstitial lies beside its partner or on an atom beside it. A binding energy is the separate parts' energy less the pair's, so it's positive where they attract. At a fixed charge the parts share it in the cheapest way that their counted states allow, which may leave a hole (h⁺) or an electron (e⁻) to the crystal. At a given Fermi level each has its own stable charge, and electrons come and go at that level. A neutral defect is the lowest of its neutral state and its charged ones with their carriers given to the crystal, at the band's edge or self-trapped. Each charge has the lowest sites, shape and spin that were found for it, so a level may join states on unlike sites. Levels are thermodynamic. Stable charges, structures and unlabelled values are HSE06's. A level at or just beyond an edge is of a localised state, and may lie inside the real gap, above all where HSE06's is too narrow. Another functional's values are for the same charges, from its own valence band, and may lie outside its own gap. They're left out where no such state was obtained in it, or its lowest isn't counted. A state isn't counted if a carrier has over 30% of its weight spread on the far half of the atoms, so shallow, hydrogen-like levels are missing, and such a donor or acceptor shows as charged across the gap. Nor is one in which the host breaks down at an extreme charge, by joining its anions with more holes than the parts bring or by further atoms leaving their sites, though most that have a milder charge's shape do count, as do most pairs with v_O at +2. Such states weren't searched in full. A state's energy is its cell's less the perfect cell's, with its electrons exchanged at the valence band's top and no reservoir for its atoms. Its nearest atoms are in Å from its middle. An atom's moment is the spin in its share of the cell, which can be a neighbour's dangling bond's. A small v is a vacancy.", "notes_with_values_in_HSE06_unless_they_name_another_method": ["Some of these results are doubtful; see the notes after them."], "band_gap_eV": {"HSE06": 2.53, "PBE0": 3.21, "r2SCAN": 1.24}, "binding_energies": {"at_fixed_charge": [{"reaction": "Si_Zn(+2) + v_O(+2) → Si_Zn–v_O(+4)", "binding_eV": {"HSE06": -1.64, "PBE0": -1.64, "r2SCAN": -1.61, "r2SCAN_in_the_large_cell": -1.74}}, {"reaction": "Si_Zn(+2) + v_O(0) → Si_Zn–v_O(+2)", "binding_eV": {"HSE06": -1.16, "PBE0": -1.17, "r2SCAN": -1.14, "r2SCAN_in_the_large_cell": -1.1}}], "by_fermi_level_in_HSE06": [{"fermi_level": "the valence band's top", "reaction": "Si_Zn(+2) + v_O(+2) → Si_Zn–v_O(+4)", "binding_eV": {"HSE06": -1.64}}, {"fermi_level": "mid-gap", "reaction": "Si_Zn(+2) + v_O(+2) → Si_Zn–v_O(+4)", "binding_eV": {"HSE06": -1.64}}, {"fermi_level": "the conduction band's bottom", "reaction": "Si_Zn(+2) + v_O(0) → Si_Zn–v_O(+2)", "binding_eV": {"HSE06": -1.16}}], "between_neutral_defects_in_HSE06": {"binding_eV": {"HSE06": -1.16}, "with_their_carriers_in_the_crystal": ["Si_Zn–v_O(+2)", "Si_Zn(+2)"]}, "further_apart_in_r2SCAN": {"charge": 4, "about": "Some pairings beyond nearest neighbours, on the nearest pair's kinds of site, each relaxed once at its spin, with no search. A negative energy means that it's bound more strongly.", "pairings": [{"sites_apart_Å": 3.23, "energy_above_the_nearest_pair_eV": {"r2SCAN": 0.04}}, {"sites_apart_Å": 3.79, "energy_above_the_nearest_pair_eV": {"r2SCAN": -0.25}}, {"sites_apart_Å": 3.79, "energy_above_the_nearest_pair_eV": {"r2SCAN": -0.19}}, {"sites_apart_Å": 4.57, "energy_above_the_nearest_pair_eV": {"r2SCAN": -0.33}}]}}, "stable_charges_in_HSE06": [4, 2], "charge_transition_levels": [{"transition": "(+4/+2)", "above_valence_band_eV": {"HSE06": 1.39, "PBE0": 1.77, "r2SCAN": 0.44, "r2SCAN_in_the_large_cell": 0.35}, "below_conduction_band_in_HSE06_eV": 1.14}], "levels_of_metastable_charges_between": [{"transition": "(+4/+3)", "above_valence_band_eV": {"HSE06": 1.59, "r2SCAN": 0.68}, "below_conduction_band_in_HSE06_eV": 0.94}, {"transition": "(+3/+2)", "above_valence_band_eV": {"HSE06": 1.19, "r2SCAN": 0.2}, "below_conduction_band_in_HSE06_eV": 1.34}], "parts_alone": {"Si_Zn": {"stable_charges_in_HSE06": [2], "charge_transition_levels": []}, "v_O": {"stable_charges_in_HSE06": [2, 0], "charge_transition_levels": [{"transition": "(+2/0)", "above_valence_band_eV": {"HSE06": 1.63, "PBE0": 2.0, "r2SCAN": 0.67, "r2SCAN_in_the_large_cell": 0.66}, "below_conduction_band_in_HSE06_eV": 0.9}], "levels_of_metastable_charges_between": [{"transition": "(+2/+1)", "above_valence_band_eV": {"HSE06": 1.9, "PBE0": 2.27, "r2SCAN": 0.96, "r2SCAN_in_the_large_cell": 0.95}, "below_conduction_band_in_HSE06_eV": 0.63}, {"transition": "(+1/0)", "above_valence_band_eV": {"HSE06": 1.36, "PBE0": 1.73, "r2SCAN": 0.39, "r2SCAN_in_the_large_cell": 0.38}, "below_conduction_band_in_HSE06_eV": 1.17}]}}, "states": [{"method": "HSE06", "charge": 4, "stable_for_fermi_levels_eV": [0.0, 1.39], "net_spin_μB": 0, "structure": "One Si lies 0.90 Å from a 4-fold site of Zn, with 4 O at 1.64 to 1.69 Å. A 4-fold site of O is empty, 2.88 Å from the Si. Of the host's other atoms, these have drawn apart: O–Zn from 1.98 to 3.08 Å.", "energy_eV": {"HSE06": 3242.601}, "of_which_Kumagai_Oba_correction_eV": 2.37, "nearest_atoms": ["Si 0.00 0.00 -1.44", "O 0.00 1.59 -1.07", "O -1.38 -0.80 -1.08", "O 1.38 -0.80 -1.08", "O 0.00 0.00 -3.13", "Zn 1.95 -1.14 2.23", "Zn -1.95 -1.14 2.23", "Zn 0.00 2.28 2.24"]}, {"method": "HSE06", "charge": 3, "stable_for_fermi_levels_eV": null, "net_spin_μB": 1, "structure": "One Si lies 0.93 Å from a 4-fold site of Zn, with 4 O at 1.64 to 1.69 Å. A 4-fold site of O is empty, 2.91 Å from the Si. Of the host's other atoms, these have drawn apart: O–Zn from 1.98 to 3.05 Å. Its largest moments, in μB, are 0.20 on Zn, 0.20 on Zn and 0.20 on Zn.", "energy_eV": {"HSE06": 3244.191}, "of_which_Kumagai_Oba_correction_eV": 1.344}, {"method": "HSE06", "charge": 2, "stable_for_fermi_levels_eV": [1.39, 2.53], "net_spin_μB": 0, "structure": "One Si lies 0.95 Å from a 4-fold site of Zn, with 4 O at 1.64 to 1.70 Å and 2 Zn at 2.76 Å. A 4-fold site of O is empty, 2.93 Å from the Si. Of the host's other atoms, these have drawn together: Zn–Zn from 3.24 to 2.71 Å, Zn–Zn from 3.24 to 2.71 Å and Zn–Zn from 3.24 to 2.70 Å. Of the host's other atoms, these have drawn apart: O–Zn from 1.98 to 3.04 Å.", "energy_eV": {"HSE06": 3245.382}, "of_which_Kumagai_Oba_correction_eV": 0.647, "nearest_atoms": ["Si 0.00 0.00 -1.46", "O 0.00 1.60 -1.13", "O -1.39 -0.80 -1.14", "O 1.39 -0.80 -1.13", "Zn -1.35 -0.78 2.08", "Zn 1.35 -0.78 2.08", "Zn 0.00 1.57 2.09", "O 0.00 0.00 -3.16", "Zn 0.00 2.05 -3.31", "Zn -1.77 -1.03 -3.31", "Zn 1.77 -1.03 -3.31"], "next_state_found": {"method": "HSE06", "higher_by_eV": {"HSE06": 0.44}, "net_spin_μB": 0, "structure": "One Si lies on a 4-fold site of Zn, with 3 O at 1.67 to 1.68 Å. A 4-fold site of O is empty, 1.89 Å from the Si."}}], "search": {"charges_tried": [0, 1, 2, 3, 4], "r2SCAN_relaxations_in_the_small_cell": 259, "r2SCAN_relaxations_in_the_main_cell": 23, "HSE06_relaxations": 6}, "host_crystal": {"lattice": "relaxed in r²SCAN", "primitive_cell_Å": ["3.2351 0.0000 0.0000", "-1.6176 2.8017 0.0000", "0.0000 0.0000 5.2112"], "atoms_Å": ["Zn 0.0000 1.8678 5.2096", "Zn 1.6176 0.9339 2.6040", "O 0.0000 1.8678 1.9767", "O 1.6176 0.9339 4.5823"], "static_permittivity_in_r2SCAN_xx_yy_zz": [8.8, 8.8, 9.7], "supercells": {"small": {"atoms": 72, "nearest_image_Å": 10}, "main": {"atoms": 140, "nearest_image_Å": 12.4, "matrix": [[2, 4, -1], [1, -3, -1], [-4, -3, -1]], "k_point": [0.23, -0.23, 0.25]}, "large": {"atoms": 280, "nearest_image_Å": 16}}}, "notes_on_the_results": {"notes_with_values_in_HSE06_unless_they_name_another_method": ["Si_Zn–v_O(+4) fits a point charge poorly, so its correction may be off by 0.2 eV, by a rough estimate."]}, "run_times": ["search of many r²SCAN relaxations, four at a time, in the small cell, 10 runs (71 to 72 atoms): 297 to 1,234 s each on 16 vCPUs (AMD EPYC).", "r²SCAN relaxation, in the main cell, 29 runs: 40 to 244 s each on 8 vCPUs (AMD EPYC, Intel Xeon).", "HSE06 band edges, in the primitive cell (4 atoms): 8 s on 32 vCPUs (AMD EPYC).", "r²SCAN band edges, in the primitive cell, 2 runs (4 atoms): 5 to 10 s each on 32 vCPUs (AMD EPYC).", "HSE06 relaxation, in the main cell, 7 runs: 5 to 12 s each on one H100.", "r²SCAN relaxation, in the large cell: 57 s on 32 vCPUs (AMD EPYC).", "r²SCAN relaxation, in the large cell, 2 runs: 6 to 7 s each on one H100.", "PBE0 relaxation, in the main cell, 3 runs: 5 to 6 s each on one H100.", "PBE0 band edges, in the primitive cell (4 atoms): 7 s on 32 vCPUs (AMD EPYC)."]}